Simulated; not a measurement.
{"material": "amorphous Dy₀.₆Er₀.₄O₁.₅ on 4H-SiC", "family": "amorphous insulators on GaN and silicon carbide", "design": {"channel": "4H-SiC", "host": "Dy", "guest": "Er", "share": 0.4, "nitrogen": 0}, "what": "one periodic stack of amorphous Dy₀.₆Er₀.₄O₁.₅ and 4H-SiC(0001), with two interfaces", "formula": "Dy23Er15C120H24O69Si120", "method": "Quenched from the melt with the learned potential PET-MAD, and partly relaxed in r²SCAN (our DFT code) with the channel's inner planes held. The barriers use this stack's line-up, HSE06 edges for the channel, and dielectric-dependent PBE0 edges for the vibrating glass. The channel is two mirrored halves, whose backs are capped with hydrogen and face each other across a gap.", "check_against_measurements": {"summary": "Barriers for holes were compared with 18 photoemission values from three groups, mostly of simple oxides on GaN. A change of insulator within one group's values was 0.63 eV off, against 1.03 eV for predicting no change, but among the metal oxides alone it was hardly better than predicting no change. Barriers for electrons failed the same check (1.6 eV off, no better than no change), and oxynitrides, the interface's own dipole and the other properties are unchecked.", "properties": {"barrier for holes": {"bar": "missed, with an error in a change of 0.63 eV, where 0.5 was allowed and predicting no change gives 1.03", "least_change_taken_as_resolved": "0.65 eV"}}, "failed": {"barrier for electrons": "an error in a change of 1.63 eV, against a bar of 0.50 and 1.60 for predicting no change"}}, "known_limit": "Against 12 measured cases on GaN and SiC, ten of this method's conduction edges were within about 0.8 eV, as often high as low. MgO's was about 3 eV too low, and that of an oxide of Al and Ti 1.5 eV too high. So a change in the barrier for electrons between insulators was no better than predicting none. Where our DFT code holds a lanthanide's 4f shell in the core, it uses pslibrary's PAW files with an added f projector. That projector was set by agreement with VASP, so a repeat in VASP isn't wholly independent.", "caveats": ["The learned potential treated Dy as Y. DFT has Dy with its 4f shell in the core, so the edges leave out any 4f levels.", "The learned potential treated Er as Y. DFT has Er with its 4f shell in the core, so the edges leave out any 4f levels.", "By our own rule, a cell is partly crystallised if its cations' strongest Bragg peak is over half a perfect crystal's. Glassy ones have 0.15 to 0.4 of it, and some lie between.", "The hybrid's gaps of these glasses can miss those of real films by about 2 eV either way. Silica's is 9.9 eV against a measured 8.9 (Afanas'ev and Stesmans, 2000), and MgO's barriers on GaN are 2.3 eV for holes and 0.1 for electrons, against a measured 1.2 and 2.8 (Supardan and colleagues, 2019)."], "quench_ps": 13.8, "partly_crystallised": false, "strongest_bragg_peak_of_the_cations": 0.46, "barriers_ev": {"electrons": -0.182, "holes": 2.627}, "r2scan_gap_at_one_k_point_ev": 2.579, "largest_force_left_ev_angstrom": 0.162, "structure_from_learned_potential": {"lattice_angstrom": [[9.228, 5.328, 0.0], [-9.228, 5.328, 0.0], [0.0, 0.0, 45.255]], "sites_fractional": [["Si", 0.0, 0.5024, 0.6037], ["Si", 0.1741, 0.8413, 0.6065], ["Si", 0.9987, 0.0011, 0.6074], ["Si", 0.1632, 0.334, 0.6069], ["Si", 0.3341, 0.6739, 0.6056], ["Si", 0.3379, 0.1732, 0.6073], ["Si", 0.4968, 0.5019, 0.6068], ["Si", 0.6653, 0.8296, 0.6059], ["Si", 0.5067, 0.0108, 0.6056], ["Si", 0.6718, 0.3429, 0.6054], ["Si", 0.8387, 0.67, 0.6046], ["Si", 0.831, 0.1667, 0.605], ["C", 0.168, 0.6718, 0.5916], ["C", 0.3375, 0.0066, 0.5923], ["C", 0.1672, 0.1687, 0.5934], ["C", 0.331, 0.5027, 0.5928], ["C", 0.5027, 0.8388, 0.5923], ["C", 0.5011, 0.3381, 0.5923], ["C", 0.6669, 0.6651, 0.592], ["C", 0.8324, 0.9991, 0.5922], ["C", 0.6699, 0.1742, 0.5912], ["C", 0.8362, 0.5047, 0.5903], ["C", 0.0049, 0.8388, 0.5924], ["C", 0.9995, 0.3337, 0.5916], ["Si", 0.167, 0.6679, 0.5499], ["Si", 0.3339, 0.0013, 0.5503], ["Si", 0.1667, 0.1669, 0.5508], ["Si", 0.3327, 0.5001, 0.5505], ["Si", 0.5006, 0.8344, 0.5502], ["Si", 0.4999, 0.3341, 0.5504], ["Si", 0.6663, 0.6659, 0.5501], ["Si", 0.8332, 0.9995, 0.5503], ["Si", 0.6671, 0.1679, 0.5498], ["Si", 0.8334, 0.5006, 0.5493], ["Si", 0.0012, 0.8347, 0.5503], ["Si", 0.0, 0.3331, 0.5499], ["C", 0.1667, 0.5, 0.5361], ["C", 0.3333, 0.8333, 0.5361], ["C", 0.1667, 1.0, 0.5361], ["C", 0.3333, 0.3333, 0.5361], ["C", 0.5, 0.6667, 0.5361], ["C", 0.5, 0.1667, 0.5361], ["C", 0.6667, 0.5, 0.5361], ["C", 0.8333, 0.8333, 0.5361], ["C", 0.6667, 1.0, 0.5361], ["C", 0.8333, 0.3333, 0.5361], ["C", 0.0, 0.6667, 0.5361], ["C", 0.0, 0.1667, 0.5361], ["Si", 0.1667, 0.5, 0.4943], ["Si", 0.3333, 0.8333, 0.4943], ["Si", 0.1667, 1.0, 0.4943], ["Si", 0.3333, 0.3333, 0.4943], ["Si", 0.5, 0.6667, 0.4943], ["Si", 0.5, 0.1667, 0.4943], ["Si", 0.6667, 0.5, 0.4943], ["Si", 0.8333, 0.8333, 0.4943], ["Si", 0.6667, 1.0, 0.4943], ["Si", 0.8333, 0.3333, 0.4943], ["Si", 0.0, 0.6667, 0.4943], ["Si", 0.0, 0.1667, 0.4943], ["C", 0.1667, 0.6667, 0.4803], ["C", 0.3333, 0.0, 0.4803], ["C", 0.1667, 0.1667, 0.4803], ["C", 0.3333, 0.5, 0.4803], ["C", 0.5, 0.8333, 0.4803], ["C", 0.5, 0.3333, 0.4803], ["C", 0.6667, 0.6667, 0.4803], ["C", 0.8333, 0.0, 0.4803], ["C", 0.6667, 0.1667, 0.4803], ["C", 0.8333, 0.5, 0.4803], ["C", 0.0, 0.8333, 0.4803], ["C", 0.0, 0.3333, 0.4803], ["Si", 0.1667, 0.6667, 0.4386], ["Si", 0.3333, 0.0, 0.4386], ["Si", 0.1667, 0.1667, 0.4386], ["Si", 0.3333, 0.5, 0.4386], ["Si", 0.5, 0.8333, 0.4386], ["Si", 0.5, 0.3333, 0.4386], ["Si", 0.6667, 0.6667, 0.4386], ["Si", 0.8333, 0.0, 0.4386], ["Si", 0.6667, 0.1667, 0.4386], ["Si", 0.8333, 0.5, 0.4386], ["Si", 0.0, 0.8333, 0.4386], ["Si", 0.0, 0.3333, 0.4386], ["C", 1.0, 0.5, 0.4248], ["C", 0.1667, 0.8333, 0.4248], ["C", 0.0, 0.0, 0.4248], ["C", 0.1667, 0.3333, 0.4248], ["C", 0.3333, 0.6667, 0.4248], ["C", 0.3333, 0.1667, 0.4248], ["C", 0.5, 0.5, 0.4248], ["C", 0.6667, 0.8333, 0.4248], ["C", 0.5, 1.0, 0.4248], ["C", 0.6667, 0.3333, 0.4248], ["C", 0.8333, 0.6667, 0.4248], ["C", 0.8333, 0.1667, 0.4248], ["Si", 1.0, 0.5, 0.383], ["Si", 0.1667, 0.8333, 0.383], ["Si", 0.0, 0.0, 0.383], ["Si", 0.1667, 0.3333, 0.383], ["Si", 0.3333, 0.6667, 0.383], ["Si", 0.3333, 0.1667, 0.383], ["Si", 0.5, 0.5, 0.383], ["Si", 0.6667, 0.8333, 0.383], ["Si", 0.5, 1.0, 0.383], ["Si", 0.6667, 0.3333, 0.383], ["Si", 0.8333, 0.6667, 0.383], ["Si", 0.8333, 0.1667, 0.383], ["C", 0.1667, 0.6667, 0.3691], ["C", 0.3333, 0.0, 0.3691], ["C", 0.1667, 0.1667, 0.3691], ["C", 0.3333, 0.5, 0.3691], ["C", 0.5, 0.8333, 0.3691], ["C", 0.5, 0.3333, 0.3691], ["C", 0.6667, 0.6667, 0.3691], ["C", 0.8333, 0.0, 0.3691], ["C", 0.6667, 0.1667, 0.3691], ["C", 0.8333, 0.5, 0.3691], ["C", 0.0, 0.8333, 0.3691], ["C", 0.0, 0.3333, 0.3691], ["H", 0.1667, 0.6667, 0.3454], ["H", 0.3333, 0.0, 0.3454], ["H", 0.1667, 0.1667, 0.3454], ["H", 0.3333, 0.5, 0.3454], ["H", 0.5, 0.8333, 0.3454], ["H", 0.5, 0.3333, 0.3454], ["H", 0.6667, 0.6667, 0.3454], ["H", 0.8333, 0.0, 0.3454], ["H", 0.6667, 0.1667, 0.3454], ["H", 0.8333, 0.5, 0.3454], ["H", 0.0, 0.8333, 0.3454], ["H", 0.0, 0.3333, 0.3454], ["Si", 0.9995, 0.4972, 0.9991], ["Si", 0.1651, 0.833, 0.9991], ["Si", 0.9979, 0.9971, 0.0006], ["Si", 0.1702, 0.3321, 0.9997], ["Si", 0.3353, 0.6661, 0.9991], ["Si", 0.3337, 0.1662, 0.0003], ["Si", 0.5032, 0.5016, 0.0014], ["Si", 0.6665, 0.8308, 0.9996], ["Si", 0.4995, 0.9987, 0.0001], ["Si", 0.6697, 0.3301, 0.9992], ["Si", 0.8309, 0.6641, 0.9996], ["Si", 0.8358, 0.1645, 0.9987], ["C", 0.167, 0.6659, 0.0126], ["C", 0.3323, 0.9987, 0.0136], ["C", 0.1667, 0.1645, 0.0139], ["C", 0.3346, 0.5001, 0.0138], ["C", 0.5004, 0.8323, 0.0136], ["C", 0.5025, 0.3323, 0.0135], ["C", 0.6679, 0.6673, 0.0146], ["C", 0.8321, 0.9985, 0.0135], ["C", 0.6689, 0.1645, 0.0133], ["C", 0.8336, 0.4978, 0.0134], ["C", 0.9993, 0.831, 0.0138], ["C", 0.0011, 0.3314, 0.0131], ["Si", 0.1666, 0.6666, 0.055], ["Si", 0.3328, 0.9996, 0.0555], ["Si", 0.1667, 0.1663, 0.0556], ["Si", 0.3333, 0.5002, 0.0556], ["Si", 0.5001, 0.833, 0.0554], ["Si", 0.5007, 0.3331, 0.0555], ["Si", 0.6671, 0.6671, 0.0559], ["Si", 0.8328, 0.9999, 0.0555], ["Si", 0.6675, 0.1664, 0.0553], ["Si", 0.8333, 0.4995, 0.0553], ["Si", 1.0, 0.8328, 0.0555], ["Si", 0.9999, 0.3329, 0.0552], ["C", 0.1667, 0.5, 0.0694], ["C", 0.3333, 0.8333, 0.0694], ["C", 0.1667, 1.0, 0.0694], ["C", 0.3333, 0.3333, 0.0694], ["C", 0.5, 0.6667, 0.0694], ["C", 0.5, 0.1667, 0.0694], ["C", 0.6667, 0.5, 0.0694], ["C", 0.8333, 0.8333, 0.0694], ["C", 0.6667, 1.0, 0.0694], ["C", 0.8333, 0.3333, 0.0694], ["C", 0.0, 0.6667, 0.0694], ["C", 0.0, 0.1667, 0.0694], ["Si", 0.1667, 0.5, 0.1113], ["Si", 0.3333, 0.8333, 0.1113], ["Si", 0.1667, 1.0, 0.1113], ["Si", 0.3333, 0.3333, 0.1113], ["Si", 0.5, 0.6667, 0.1113], ["Si", 0.5, 0.1667, 0.1113], ["Si", 0.6667, 0.5, 0.1113], ["Si", 0.8333, 0.8333, 0.1113], ["Si", 0.6667, 1.0, 0.1113], ["Si", 0.8333, 0.3333, 0.1113], ["Si", 0.0, 0.6667, 0.1113], ["Si", 0.0, 0.1667, 0.1113], ["C", 0.1667, 0.6667, 0.1252], ["C", 0.3333, 0.0, 0.1252], ["C", 0.1667, 0.1667, 0.1252], ["C", 0.3333, 0.5, 0.1252], ["C", 0.5, 0.8333, 0.1252], ["C", 0.5, 0.3333, 0.1252], ["C", 0.6667, 0.6667, 0.1252], ["C", 0.8333, 0.0, 0.1252], ["C", 0.6667, 0.1667, 0.1252], ["C", 0.8333, 0.5, 0.1252], ["C", 0.0, 0.8333, 0.1252], ["C", 0.0, 0.3333, 0.1252], ["Si", 0.1667, 0.6667, 0.1669], ["Si", 0.3333, 0.0, 0.1669], ["Si", 0.1667, 0.1667, 0.1669], ["Si", 0.3333, 0.5, 0.1669], ["Si", 0.5, 0.8333, 0.1669], ["Si", 0.5, 0.3333, 0.1669], ["Si", 0.6667, 0.6667, 0.1669], ["Si", 0.8333, 0.0, 0.1669], ["Si", 0.6667, 0.1667, 0.1669], ["Si", 0.8333, 0.5, 0.1669], ["Si", 0.0, 0.8333, 0.1669], ["Si", 0.0, 0.3333, 0.1669], ["C", 1.0, 0.5, 0.1807], ["C", 0.1667, 0.8333, 0.1807], ["C", 0.0, 0.0, 0.1807], ["C", 0.1667, 0.3333, 0.1807], ["C", 0.3333, 0.6667, 0.1807], ["C", 0.3333, 0.1667, 0.1807], ["C", 0.5, 0.5, 0.1807], ["C", 0.6667, 0.8333, 0.1807], ["C", 0.5, 1.0, 0.1807], ["C", 0.6667, 0.3333, 0.1807], ["C", 0.8333, 0.6667, 0.1807], ["C", 0.8333, 0.1667, 0.1807], ["Si", 1.0, 0.5, 0.2225], ["Si", 0.1667, 0.8333, 0.2225], ["Si", 0.0, 0.0, 0.2225], ["Si", 0.1667, 0.3333, 0.2225], ["Si", 0.3333, 0.6667, 0.2225], ["Si", 0.3333, 0.1667, 0.2225], ["Si", 0.5, 0.5, 0.2225], ["Si", 0.6667, 0.8333, 0.2225], ["Si", 0.5, 1.0, 0.2225], ["Si", 0.6667, 0.3333, 0.2225], ["Si", 0.8333, 0.6667, 0.2225], ["Si", 0.8333, 0.1667, 0.2225], ["C", 0.1667, 0.6667, 0.2365], ["C", 0.3333, 0.0, 0.2365], ["C", 0.1667, 0.1667, 0.2365], ["C", 0.3333, 0.5, 0.2365], ["C", 0.5, 0.8333, 0.2365], ["C", 0.5, 0.3333, 0.2365], ["C", 0.6667, 0.6667, 0.2365], ["C", 0.8333, 0.0, 0.2365], ["C", 0.6667, 0.1667, 0.2365], ["C", 0.8333, 0.5, 0.2365], ["C", 0.0, 0.8333, 0.2365], ["C", 0.0, 0.3333, 0.2365], ["H", 0.1667, 0.6667, 0.2601], ["H", 0.3333, 0.0, 0.2601], ["H", 0.1667, 0.1667, 0.2601], ["H", 0.3333, 0.5, 0.2601], ["H", 0.5, 0.8333, 0.2601], ["H", 0.5, 0.3333, 0.2601], ["H", 0.6667, 0.6667, 0.2601], ["H", 0.8333, 0.0, 0.2601], ["H", 0.6667, 0.1667, 0.2601], ["H", 0.8333, 0.5, 0.2601], ["H", 0.0, 0.8333, 0.2601], ["H", 0.0, 0.3333, 0.2601], ["O", 0.583, 0.2432, 0.8328], ["Er", 0.3101, 0.5134, 0.6717], ["Dy", 0.7046, 0.1407, 0.742], ["Dy", 0.9403, 0.3308, 0.6738], ["O", 0.6752, 0.7438, 0.8966], ["Dy", 0.8633, 0.734, 0.8694], ["O", 0.5114, 0.5081, 0.9653], ["O", 0.4922, 0.9608, 0.7566], ["O", 0.6143, 0.9881, 0.7003], ["O", 0.275, 0.2157, 0.8561], ["O", 0.9734, 0.1634, 0.694], ["O", 0.3924, 0.6206, 0.8542], ["O", 0.1447, 0.77, 0.7489], ["O", 0.6816, 0.3612, 0.6411], ["Er", 0.4578, 0.454, 0.8609], ["O", 0.5585, 0.9113, 0.911], ["O", 0.6614, 0.8091, 0.6419], ["O", 0.0858, 0.9992, 0.719], ["Er", 0.5496, 0.2272, 0.6757], ["Dy", 0.9739, 0.3728, 0.7987], ["O", 0.8447, 0.2368, 0.8987], ["O", 0.0437, 0.1933, 0.8109], ["O", 0.5765, 0.249, 0.8988], ["O", 0.6867, 0.542, 0.8456], ["Dy", 0.5059, 0.3407, 0.9369], ["O", 0.3938, 0.5946, 0.7557], ["Dy", 0.1682, 0.1303, 0.6754], ["Dy", 0.249, 0.1874, 0.8069], ["O", 0.5896, 0.8454, 0.8096], ["O", 0.2646, 0.3432, 0.7062], ["O", 0.9896, 0.9922, 0.9646], ["O", 0.3352, 0.172, 0.9637], ["Dy", 0.6815, 0.6151, 0.6724], ["O", 0.8408, 0.164, 0.9613], ["O", 0.9963, 0.4916, 0.9626], ["O", 0.3806, 0.6995, 0.7036], ["Dy", 0.1663, 0.6274, 0.8591], ["Dy", 0.1573, 0.0477, 0.9312], ["O", 0.0572, 0.7452, 0.8457], ["O", 0.3039, 0.998, 0.9081], ["O", 0.3465, 0.1824, 0.6438], ["Er", 0.4027, 0.6255, 0.8036], ["O", 0.8766, 0.6539, 0.7041], ["Dy", 0.5872, 0.8501, 0.864], ["Dy", 0.3965, 0.875, 0.6744], ["O", 0.1759, 0.3312, 0.9639], ["O", 0.0997, 0.5404, 0.6938], ["Dy", 0.8304, 0.982, 0.8005], ["Er", 0.5623, 0.8077, 0.7339], ["Dy", 0.0352, 0.3434, 0.9334], ["Er", 0.4446, 0.4163, 0.7412], ["Er", 0.7699, 0.3604, 0.8689], ["O", 0.1891, 0.8474, 0.6432], ["Er", 0.0685, 0.1917, 0.7377], ["Dy", 0.6539, 0.4416, 0.8005], ["Dy", 0.0766, 0.759, 0.7971], ["O", 0.6665, 0.8232, 0.9632], ["Er", 0.974, 0.6551, 0.9335], ["O", 0.9495, 0.8676, 0.7863], ["Dy", 0.8876, 0.8191, 0.7379], ["O", 0.0233, 0.3671, 0.7514], ["O", 0.4278, 0.4257, 0.8075], ["O", 0.0407, 0.1505, 0.9096], ["O", 0.495, 0.9992, 0.9641], ["O", 0.2903, 0.0025, 0.7979], ["O", 0.4414, 0.9314, 0.8496], ["O", 0.3339, 0.6862, 0.6418], ["O", 0.8615, 0.5542, 0.8934], ["O", 0.2696, 0.2095, 0.7588], ["O", 0.1535, 0.3316, 0.6439], ["Dy", 0.7757, 0.4699, 0.7344], ["O", 0.9922, 0.9994, 0.644], ["O", 0.9941, 0.5007, 0.6397], ["O", 0.6748, 0.5836, 0.7579], ["O", 0.4849, 0.5058, 0.6435], ["O", 0.426, 0.4452, 0.9077], ["O", 0.7632, 0.1587, 0.7924], ["O", 0.9718, 0.8499, 0.9112], ["O", 0.163, 0.8363, 0.9622], ["O", 0.8147, 0.992, 0.7497], ["O", 0.7611, 0.2979, 0.7041], ["Er", 0.3995, 0.0959, 0.8671], ["O", 0.8334, 0.9684, 0.8528], ["Dy", 0.6602, 0.1389, 0.9309], ["Er", 0.827, 0.9301, 0.928], ["O", 0.9919, 0.3941, 0.8496], ["O", 0.8253, 0.659, 0.964], ["O", 0.187, 0.6064, 0.8042], ["O", 0.8236, 0.1596, 0.6411], ["Dy", 0.0026, 0.1873, 0.8636], ["Dy", 0.5223, 0.0346, 0.8047], ["Dy", 0.3349, 0.8372, 0.9317], ["O", 0.1728, 0.6327, 0.9077], ["O", 0.5185, 0.0317, 0.6416], ["O", 0.6678, 0.3175, 0.9627], ["O", 0.8823, 0.5169, 0.7863], ["Dy", 0.1915, 0.5948, 0.7383], ["O", 0.346, 0.6732, 0.9627], ["Er", 0.784, 0.979, 0.673], ["O", 0.7136, 0.7853, 0.7036], ["Er", 0.4994, 0.6485, 0.9321], ["Er", 0.2934, 0.0091, 0.7443], ["Er", 0.0247, 0.6743, 0.6692], ["O", 0.5759, 0.421, 0.7023], ["O", 0.8528, 0.6718, 0.6409], ["O", 0.3593, 0.0418, 0.6977], ["O", 0.5961, 0.2806, 0.7599]]}, "structure_after_r2scan": {"lattice_angstrom": [[9.228, 5.328, 0.0], [-9.228, 5.328, 0.0], [0.0, 0.0, 45.255]], "sites_fractional": [["Si", 0.9982, 0.5001, 0.6039], ["Si", 0.1717, 0.8384, 0.6068], ["Si", 0.9964, 0.9989, 0.6072], ["Si", 0.1618, 0.3319, 0.6069], ["Si", 0.3323, 0.6716, 0.6057], ["Si", 0.3363, 0.1707, 0.6074], ["Si", 0.495, 0.4999, 0.6069], ["Si", 0.664, 0.8281, 0.6061], ["Si", 0.5047, 0.0086, 0.606], ["Si", 0.6701, 0.3404, 0.6057], ["Si", 0.8373, 0.668, 0.6047], ["Si", 0.8291, 0.1641, 0.6052], ["C", 0.1662, 0.6695, 0.5917], ["C", 0.3355, 0.0041, 0.5925], ["C", 0.1659, 0.1668, 0.5936], ["C", 0.3297, 0.501, 0.5929], ["C", 0.501, 0.837, 0.5926], ["C", 0.4997, 0.3362, 0.5926], ["C", 0.6656, 0.6636, 0.5923], ["C", 0.8308, 0.9974, 0.5922], ["C", 0.6681, 0.1719, 0.5914], ["C", 0.8344, 0.5025, 0.5905], ["C", 0.0031, 0.8368, 0.5926], ["C", 0.9978, 0.3316, 0.5919], ["Si", 0.1667, 0.6676, 0.55], ["Si", 0.3336, 0.0008, 0.5504], ["Si", 0.1665, 0.1666, 0.5509], ["Si", 0.3325, 0.4999, 0.5505], ["Si", 0.5004, 0.8343, 0.5504], ["Si", 0.4998, 0.3338, 0.5505], ["Si", 0.6662, 0.6656, 0.5503], ["Si", 0.8329, 0.9993, 0.5503], ["Si", 0.6668, 0.1676, 0.55], ["Si", 0.8332, 0.5002, 0.5494], ["Si", 0.001, 0.8343, 0.5504], ["Si", 0.9998, 0.3327, 0.55], ["C", 0.1667, 0.5, 0.5361], ["C", 0.3333, 0.8333, 0.5361], ["C", 0.1667, 1.0, 0.5361], ["C", 0.3333, 0.3333, 0.5361], ["C", 0.5, 0.6667, 0.5361], ["C", 0.5, 0.1667, 0.5361], ["C", 0.6667, 0.5, 0.5361], ["C", 0.8333, 0.8333, 0.5361], ["C", 0.6667, 1.0, 0.5361], ["C", 0.8333, 0.3333, 0.5361], ["C", 0.0, 0.6667, 0.5361], ["C", 0.0, 0.1667, 0.5361], ["Si", 0.1667, 0.5, 0.4943], ["Si", 0.3333, 0.8333, 0.4943], ["Si", 0.1667, 1.0, 0.4943], ["Si", 0.3333, 0.3333, 0.4943], ["Si", 0.5, 0.6667, 0.4943], ["Si", 0.5, 0.1667, 0.4943], ["Si", 0.6667, 0.5, 0.4943], ["Si", 0.8333, 0.8333, 0.4943], ["Si", 0.6667, 1.0, 0.4943], ["Si", 0.8333, 0.3333, 0.4943], ["Si", 0.0, 0.6667, 0.4943], ["Si", 0.0, 0.1667, 0.4943], ["C", 0.1667, 0.6667, 0.4803], ["C", 0.3333, 0.0, 0.4803], ["C", 0.1667, 0.1667, 0.4803], ["C", 0.3333, 0.5, 0.4803], ["C", 0.5, 0.8333, 0.4803], ["C", 0.5, 0.3333, 0.4803], ["C", 0.6667, 0.6667, 0.4803], ["C", 0.8333, 0.0, 0.4803], ["C", 0.6667, 0.1667, 0.4803], ["C", 0.8333, 0.5, 0.4803], ["C", 0.0, 0.8333, 0.4803], ["C", 0.0, 0.3333, 0.4803], ["Si", 0.1667, 0.6667, 0.4386], ["Si", 0.3333, 0.0, 0.4386], ["Si", 0.1667, 0.1667, 0.4386], ["Si", 0.3333, 0.5, 0.4386], ["Si", 0.5, 0.8333, 0.4386], ["Si", 0.5, 0.3333, 0.4386], ["Si", 0.6667, 0.6667, 0.4386], ["Si", 0.8333, 0.0, 0.4386], ["Si", 0.6667, 0.1667, 0.4386], ["Si", 0.8333, 0.5, 0.4386], ["Si", 0.0, 0.8333, 0.4386], ["Si", 0.0, 0.3333, 0.4386], ["C", 1.0, 0.5, 0.4248], ["C", 0.1667, 0.8333, 0.4248], ["C", 0.0, 0.0, 0.4248], ["C", 0.1667, 0.3333, 0.4248], ["C", 0.3333, 0.6667, 0.4248], ["C", 0.3333, 0.1667, 0.4248], ["C", 0.5, 0.5, 0.4248], ["C", 0.6667, 0.8333, 0.4248], ["C", 0.5, 1.0, 0.4248], ["C", 0.6667, 0.3333, 0.4248], ["C", 0.8333, 0.6667, 0.4248], ["C", 0.8333, 0.1667, 0.4248], ["Si", 1.0, 0.5, 0.383], ["Si", 0.1667, 0.8333, 0.383], ["Si", 0.0, 0.0, 0.383], ["Si", 0.1667, 0.3333, 0.383], ["Si", 0.3333, 0.6667, 0.383], ["Si", 0.3333, 0.1667, 0.383], ["Si", 0.5, 0.5, 0.383], ["Si", 0.6667, 0.8333, 0.383], ["Si", 0.5, 1.0, 0.383], ["Si", 0.6667, 0.3333, 0.383], ["Si", 0.8333, 0.6667, 0.383], ["Si", 0.8333, 0.1667, 0.383], ["C", 0.1667, 0.6667, 0.3691], ["C", 0.3333, 0.0, 0.3691], ["C", 0.1667, 0.1667, 0.3691], ["C", 0.3333, 0.5, 0.3691], ["C", 0.5, 0.8333, 0.3691], ["C", 0.5, 0.3333, 0.3691], ["C", 0.6667, 0.6667, 0.3691], ["C", 0.8333, 0.0, 0.3691], ["C", 0.6667, 0.1667, 0.3691], ["C", 0.8333, 0.5, 0.3691], ["C", 0.0, 0.8333, 0.3691], ["C", 0.0, 0.3333, 0.3691], ["H", 0.1667, 0.6667, 0.3454], ["H", 0.3333, 0.0, 0.3454], ["H", 0.1667, 0.1667, 0.3454], ["H", 0.3333, 0.5, 0.3454], ["H", 0.5, 0.8333, 0.3454], ["H", 0.5, 0.3333, 0.3454], ["H", 0.6667, 0.6667, 0.3454], ["H", 0.8333, 0.0, 0.3454], ["H", 0.6667, 0.1667, 0.3454], ["H", 0.8333, 0.5, 0.3454], ["H", 0.0, 0.8333, 0.3454], ["H", 0.0, 0.3333, 0.3454], ["Si", 0.9991, 0.4971, 0.9991], ["Si", 0.1642, 0.8322, 0.9991], ["Si", 0.9981, 0.9963, 0.0004], ["Si", 0.1693, 0.3309, 0.9993], ["Si", 0.3348, 0.6648, 0.9988], ["Si", 0.3333, 0.1659, 0.9998], ["Si", 0.5027, 0.5007, 0.0011], ["Si", 0.6659, 0.83, 0.9994], ["Si", 0.498, 0.997, 1.0], ["Si", 0.669, 0.3291, 0.999], ["Si", 0.8306, 0.6638, 0.9996], ["Si", 0.8346, 0.1635, 0.9987], ["C", 0.1669, 0.6654, 0.0124], ["C", 0.3317, 0.9983, 0.0133], ["C", 0.1664, 0.1641, 0.0137], ["C", 0.3338, 0.4988, 0.0135], ["C", 0.4997, 0.8313, 0.0134], ["C", 0.502, 0.3317, 0.0132], ["C", 0.6672, 0.6664, 0.0144], ["C", 0.8321, 0.9978, 0.0132], ["C", 0.6677, 0.1633, 0.0131], ["C", 0.8329, 0.4972, 0.0132], ["C", 0.9988, 0.8304, 0.0138], ["C", 0.0005, 0.3309, 0.0128], ["Si", 0.1667, 0.6665, 0.0549], ["Si", 0.3326, 0.9995, 0.0553], ["Si", 0.1667, 0.1662, 0.0554], ["Si", 0.3332, 0.5, 0.0554], ["Si", 0.4999, 0.8327, 0.0553], ["Si", 0.5006, 0.333, 0.0554], ["Si", 0.6669, 0.667, 0.0557], ["Si", 0.8327, 0.9997, 0.0553], ["Si", 0.6673, 0.1662, 0.0552], ["Si", 0.8331, 0.4993, 0.0552], ["Si", 0.9999, 0.8327, 0.0554], ["Si", 0.9998, 0.3327, 0.0551], ["C", 0.1667, 0.5, 0.0694], ["C", 0.3333, 0.8333, 0.0694], ["C", 0.1667, 1.0, 0.0694], ["C", 0.3333, 0.3333, 0.0694], ["C", 0.5, 0.6667, 0.0694], ["C", 0.5, 0.1667, 0.0694], ["C", 0.6667, 0.5, 0.0694], ["C", 0.8333, 0.8333, 0.0694], ["C", 0.6667, 1.0, 0.0694], ["C", 0.8333, 0.3333, 0.0694], ["C", 0.0, 0.6667, 0.0694], ["C", 0.0, 0.1667, 0.0694], ["Si", 0.1667, 0.5, 0.1113], ["Si", 0.3333, 0.8333, 0.1113], ["Si", 0.1667, 1.0, 0.1113], ["Si", 0.3333, 0.3333, 0.1113], ["Si", 0.5, 0.6667, 0.1113], ["Si", 0.5, 0.1667, 0.1113], ["Si", 0.6667, 0.5, 0.1113], ["Si", 0.8333, 0.8333, 0.1113], ["Si", 0.6667, 1.0, 0.1113], ["Si", 0.8333, 0.3333, 0.1113], ["Si", 0.0, 0.6667, 0.1113], ["Si", 0.0, 0.1667, 0.1113], ["C", 0.1667, 0.6667, 0.1252], ["C", 0.3333, 0.0, 0.1252], ["C", 0.1667, 0.1667, 0.1252], ["C", 0.3333, 0.5, 0.1252], ["C", 0.5, 0.8333, 0.1252], ["C", 0.5, 0.3333, 0.1252], ["C", 0.6667, 0.6667, 0.1252], ["C", 0.8333, 0.0, 0.1252], ["C", 0.6667, 0.1667, 0.1252], ["C", 0.8333, 0.5, 0.1252], ["C", 0.0, 0.8333, 0.1252], ["C", 0.0, 0.3333, 0.1252], ["Si", 0.1667, 0.6667, 0.1669], ["Si", 0.3333, 0.0, 0.1669], ["Si", 0.1667, 0.1667, 0.1669], ["Si", 0.3333, 0.5, 0.1669], ["Si", 0.5, 0.8333, 0.1669], ["Si", 0.5, 0.3333, 0.1669], ["Si", 0.6667, 0.6667, 0.1669], ["Si", 0.8333, 0.0, 0.1669], ["Si", 0.6667, 0.1667, 0.1669], ["Si", 0.8333, 0.5, 0.1669], ["Si", 0.0, 0.8333, 0.1669], ["Si", 0.0, 0.3333, 0.1669], ["C", 1.0, 0.5, 0.1807], ["C", 0.1667, 0.8333, 0.1807], ["C", 0.0, 0.0, 0.1807], ["C", 0.1667, 0.3333, 0.1807], ["C", 0.3333, 0.6667, 0.1807], ["C", 0.3333, 0.1667, 0.1807], ["C", 0.5, 0.5, 0.1807], ["C", 0.6667, 0.8333, 0.1807], ["C", 0.5, 1.0, 0.1807], ["C", 0.6667, 0.3333, 0.1807], ["C", 0.8333, 0.6667, 0.1807], ["C", 0.8333, 0.1667, 0.1807], ["Si", 1.0, 0.5, 0.2225], ["Si", 0.1667, 0.8333, 0.2225], ["Si", 0.0, 0.0, 0.2225], ["Si", 0.1667, 0.3333, 0.2225], ["Si", 0.3333, 0.6667, 0.2225], ["Si", 0.3333, 0.1667, 0.2225], ["Si", 0.5, 0.5, 0.2225], ["Si", 0.6667, 0.8333, 0.2225], ["Si", 0.5, 1.0, 0.2225], ["Si", 0.6667, 0.3333, 0.2225], ["Si", 0.8333, 0.6667, 0.2225], ["Si", 0.8333, 0.1667, 0.2225], ["C", 0.1667, 0.6667, 0.2365], ["C", 0.3333, 0.0, 0.2365], ["C", 0.1667, 0.1667, 0.2365], ["C", 0.3333, 0.5, 0.2365], ["C", 0.5, 0.8333, 0.2365], ["C", 0.5, 0.3333, 0.2365], ["C", 0.6667, 0.6667, 0.2365], ["C", 0.8333, 0.0, 0.2365], ["C", 0.6667, 0.1667, 0.2365], ["C", 0.8333, 0.5, 0.2365], ["C", 0.0, 0.8333, 0.2365], ["C", 0.0, 0.3333, 0.2365], ["H", 0.1667, 0.6667, 0.2601], ["H", 0.3333, 0.0, 0.2601], ["H", 0.1667, 0.1667, 0.2601], ["H", 0.3333, 0.5, 0.2601], ["H", 0.5, 0.8333, 0.2601], ["H", 0.5, 0.3333, 0.2601], ["H", 0.6667, 0.6667, 0.2601], ["H", 0.8333, 0.0, 0.2601], ["H", 0.6667, 0.1667, 0.2601], ["H", 0.8333, 0.5, 0.2601], ["H", 0.0, 0.8333, 0.2601], ["H", 0.0, 0.3333, 0.2601], ["O", 0.5889, 0.2274, 0.8331], ["Er", 0.3049, 0.5089, 0.6712], ["Dy", 0.6916, 0.1265, 0.7413], ["Dy", 0.9297, 0.3255, 0.6739], ["O", 0.6758, 0.7449, 0.8978], ["Dy", 0.8524, 0.7189, 0.8711], ["O", 0.5115, 0.507, 0.9649], ["O", 0.4839, 0.9424, 0.7559], ["O", 0.6125, 0.9751, 0.7002], ["O", 0.2927, 0.2064, 0.8555], ["O", 0.9678, 0.1599, 0.6938], ["O", 0.3881, 0.6071, 0.8532], ["O", 0.137, 0.7669, 0.748], ["O", 0.6789, 0.3565, 0.6416], ["Er", 0.4494, 0.4398, 0.8605], ["O", 0.5455, 0.9043, 0.9097], ["O", 0.6599, 0.8077, 0.6421], ["O", 0.0858, 0.9972, 0.7178], ["Er", 0.5399, 0.2237, 0.6751], ["Dy", 0.9669, 0.3648, 0.7983], ["O", 0.8374, 0.2323, 0.8975], ["O", 0.0354, 0.1862, 0.8133], ["O", 0.5744, 0.2413, 0.8984], ["O", 0.6767, 0.5203, 0.847], ["Dy", 0.5081, 0.3409, 0.9365], ["O", 0.3909, 0.5869, 0.7555], ["Dy", 0.1625, 0.1309, 0.6742], ["Dy", 0.2373, 0.1748, 0.8072], ["O", 0.5809, 0.8322, 0.809], ["O", 0.2577, 0.3392, 0.7063], ["O", 0.9917, 0.9914, 0.9644], ["O", 0.3357, 0.1725, 0.9631], ["Dy", 0.678, 0.6094, 0.6721], ["O", 0.8384, 0.1631, 0.961], ["O", 0.9961, 0.4925, 0.9625], ["O", 0.3803, 0.6901, 0.7034], ["Dy", 0.1654, 0.6262, 0.8579], ["Dy", 0.158, 0.0497, 0.9305], ["O", 0.0392, 0.7273, 0.8452], ["O", 0.3036, 0.9969, 0.9078], ["O", 0.3441, 0.179, 0.644], ["Er", 0.397, 0.6141, 0.8032], ["O", 0.8709, 0.6427, 0.7037], ["Dy", 0.5756, 0.837, 0.8638], ["Dy", 0.3956, 0.8705, 0.6746], ["O", 0.1722, 0.3281, 0.9633], ["O", 0.0974, 0.5362, 0.6936], ["Dy", 0.8236, 0.9757, 0.8], ["Er", 0.5597, 0.7971, 0.733], ["Dy", 0.0262, 0.3379, 0.9343], ["Er", 0.4336, 0.4077, 0.7411], ["Er", 0.7628, 0.3603, 0.8692], ["O", 0.1839, 0.8414, 0.6437], ["Er", 0.065, 0.1876, 0.7364], ["Dy", 0.6438, 0.4232, 0.8004], ["Dy", 0.0709, 0.7523, 0.7965], ["O", 0.6652, 0.8233, 0.9628], ["Er", 0.9724, 0.6527, 0.9342], ["O", 0.9489, 0.8649, 0.7855], ["Dy", 0.8919, 0.817, 0.7367], ["O", 0.0308, 0.3636, 0.752], ["O", 0.419, 0.4138, 0.8077], ["O", 0.0289, 0.1412, 0.9091], ["O", 0.4916, 0.9944, 0.9639], ["O", 0.2838, 0.9922, 0.7966], ["O", 0.422, 0.9103, 0.8486], ["O", 0.3305, 0.6809, 0.642], ["O", 0.8402, 0.5431, 0.8969], ["O", 0.2608, 0.2018, 0.7588], ["O", 0.152, 0.3274, 0.644], ["Dy", 0.7622, 0.4593, 0.7344], ["O", 0.9877, 0.9966, 0.6439], ["O", 0.9914, 0.4969, 0.6399], ["O", 0.6592, 0.5644, 0.7586], ["O", 0.4807, 0.5023, 0.6438], ["O", 0.4291, 0.4477, 0.9071], ["O", 0.7583, 0.1479, 0.7911], ["O", 0.9721, 0.8449, 0.9114], ["O", 0.1601, 0.8333, 0.962], ["O", 0.8141, 0.9858, 0.7492], ["O", 0.748, 0.2867, 0.7038], ["Er", 0.4049, 0.0883, 0.8674], ["O", 0.8137, 0.9661, 0.852], ["Dy", 0.6538, 0.1308, 0.9308], ["Er", 0.8306, 0.9227, 0.9289], ["O", 0.9806, 0.3948, 0.8491], ["O", 0.8266, 0.661, 0.9638], ["O", 0.1849, 0.6008, 0.8036], ["O", 0.8205, 0.1533, 0.6414], ["Dy", 0.974, 0.1818, 0.8646], ["Dy", 0.5137, 0.0198, 0.8039], ["Dy", 0.3283, 0.832, 0.9316], ["O", 0.1628, 0.633, 0.9066], ["O", 0.5148, 0.0292, 0.6421], ["O", 0.6669, 0.3148, 0.9624], ["O", 0.8739, 0.5062, 0.7851], ["Dy", 0.1902, 0.5916, 0.738], ["O", 0.345, 0.6696, 0.9622], ["Er", 0.7822, 0.9739, 0.6728], ["O", 0.7151, 0.7808, 0.7035], ["Er", 0.4998, 0.647, 0.9328], ["Er", 0.2867, 0.0037, 0.744], ["Er", 0.0206, 0.6677, 0.6687], ["O", 0.5663, 0.4131, 0.7027], ["O", 0.8517, 0.6685, 0.6411], ["O", 0.3647, 0.0371, 0.699], ["O", 0.5846, 0.2618, 0.7606]]}, "definitions": "The barrier for holes is the channel's valence edge less the insulator's, and that for electrons is the insulator's conduction edge less the channel's. By our own rule, the glass's valence edge passes over one filled level for every 20 anions, which in oxides usually puts it 0.2 to 0.7 eV under the highest, and with nitrogen can put it further. Its conduction edge passes over up to as many empty levels that are spread over fewer than ten atoms.", "run_times": ["r²SCAN and HSE06 on the channel's crystal in our DFT code (8 atoms): 8 s on 16 vCPUs (Intel Xeon).", "melt, quench and vibrations of the glass with PET-MAD, 6 runs (100 atoms): 911 to 1,577 s each on 4 vCPUs (AMD EPYC, Intel Xeon).", "r²SCAN relaxation of the glass in our DFT code, 6 runs (100 atoms): 130 to 824 s each on 16 vCPUs (Intel Xeon).", "levels of the glass in our DFT code, once with HSE06 and twice with dielectric-dependent PBE0, 6 runs (100 atoms): 426 to 538 s each on 16 vCPUs (Intel Xeon).", "melt and quench of the insulator on the channel with PET-MAD, 10 runs (275 atoms): 798 to 2,029 s each on 16 vCPUs (AMD EPYC, Intel Xeon).", "r²SCAN relaxation of the stack in our DFT code, 10 runs (371 atoms): 338 to 924 s each on 16 vCPUs (Intel Xeon)."]}